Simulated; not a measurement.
{"material": "TaNi₂ on diamond(001)", "family": "contacts to diamond", "design": {"semiconductor": "diamond", "face": "(001)", "contact": "TaNi2", "termination": null}, "name": "TaNi₂ on diamond(001)", "semiconductor": "diamond", "semiconductor_face": "(001)", "contact": "TaNi2", "contact_structure": "relaxed from COD 1522278", "contact_space_group": "I4/mmm", "spin": "none, so any magnetic order is left out", "terminating_element": null, "segregated_element": null, "method": "Periodic cells of alternating semiconductor and contact, each with two interfaces and its own orientation of the contact, which takes the strain. The learned potential PET-MAD chose each cell's endings and arrangement. Our DFT code then relaxed all but the semiconductor's middle in r²SCAN (PAW, 480 eV). A barrier joins r²SCAN's Fermi level to the bulk's HSE06 band edges through the electrostatic potential in that middle, with spin–orbit coupling in the valence edge. It and the interface energy are means of the cell's two interfaces. The interface energy is against the bulk semiconductor and the strained contact, whose strain energy is the learned potential's, at the chemical potentials given, which are in the middle of any range that is left free, and against the pure element for any added atoms. That with no reservoir has each cell at the potentials that favour it least, of those that the two crystals allow. A relaxation has settled once its forces are under 0.12 eV/Å and the next step promises under 0.03 eV, or once they are under 0.35 eV/Å and two steps have gained under 0.03 eV.", "check_against_measurements": {"summary": "This method failed its comparison with measurements on such contacts. Against published hole barriers of 38 contacts on bare or terminated diamond, it was 0.62 eV off (root mean square), and 0.31 eV too high on average. The difference between two contacts or terminations was 0.66 eV off, which ties with the 0.67 eV of predicting none. Compounds and interface energies are unchecked. That comparison came before terminated faces were made to keep their order, and a rerun of most of those cases was no better. The calculated gap is 5.30 eV, against a measured 5.47 (as quoted by Baumann and Nemanich, Journal of Applied Physics 83, 2072, 1998). So these values are this method's, and aren't known to be a real contact's.", "properties": {}}, "notes": ["with one cell, the barrier is that of the arrangement found, and another search could give a different one", "every interface is clean and at 0 K; the search lets the outer 3 to 4 Å of each crystal mix, which for a reactive metal can take up most or all of the contact, as that may be only 11 Å thick", "the search is short and can miss the lowest arrangement, and the barriers have no image lowering or band bending", "the k-mesh is shifted to leave out the zone's centre, so states at a band's very edge aren't sampled; a negative barrier means that the Fermi level lies in the band, and its size is rough", "VASP supplied the band edges' small steps from the k-mesh to the true extrema, and the spin–orbit shift"], "electron_barrier_eV": 4.26, "hole_barrier_eV": 1.04, "hse06_band_gap_eV": 5.3, "interface_energy_J_per_m2": 3.87, "interface_energy_with_no_reservoir_J_per_m2": 4.17, "values_are": "means over the cells", "cells_without_a_result": 0, "barrier_standard_error_eV": 0.14, "barrier_standard_error_is": "from the 0.14 eV by which such a contact's cells usually scatter", "chemical_potentials_against_the_elements_eV": {"C": 0.0, "Ta": -0.48, "Ni": -0.24}, "cells": [{"contact_face": "(001)", "contact_strains_percent": [1.3, 1.3], "area_angstrom2": 50.7, "formula": "C158Ni32Ta20", "electron_barrier_eV": 4.26, "hole_barrier_eV": 1.04, "interface_energy_J_per_m2": 3.87, "rough_electron_barriers_at_the_semiconductors_upper_and_lower_faces_from_the_field_in_its_middle_eV": [4.19, 4.33], "k_mesh": [4, 4, 1], "largest_force_eV_per_angstrom": 0.339, "relaxation_settled": true, "thickest_mixed_layer_angstrom": 0.0, "contact_atoms": 52, "contact_atoms_over_3.6_angstrom_from_the_semiconductors": 30, "structure_from_the_learned_potential": {"lattice_angstrom": [[5.035, 5.035, 0.0], [-5.035, 5.035, 0.0], [4.016, 0.752, 32.057]], "species": ["Ni", "Ni", "Ni", "Ni", "Ni", "Ni", "Ni", "Ni", "Ni", "Ni", "Ta", "Ta", "Ta", "Ta", "Ta", "Ni", "Ni", "C", "C", "C", "C", "C", "C", "C", "C", "C", "C", "C", "C", "C", "C", "C", "C", "C", "C", "C", "C", "C", "C", "C", "C", "C", "C", "C", "C", "C", "C", "C", "C", "C", "C", "C", "C", "C", "C", "C", "C", "C", "C", "C", "C", "C", "C", "C", "C", "C", "C", "C", "C", "C", "C", "C", "C", "C", "C", "C", "C", "C", "C", "C", "C", "C", "C", "C", "C", "C", "C", "C", "C", "C", "C", "C", "C", "C", "C", "C", "C", "C", "C", "C", "C", "C", "C", "C", "C", "C", "C", "C", "C", "C", "C", "C", "C", "C", "C", "C", "C", "C", "C", "C", "C", "C", "C", "C", "C", "C", "C", "C", "C", "C", "C", "C", "C", "C", "C", "C", "C", "C", "C", "C", "C", "C", "C", "C", "C", "C", "C", "C", "C", "C", "C", "C", "C", "C", "C", "C", "C", "C", "C", "C", "C", "C", "C", "C", "C", "C", "C", "C", "C", "C", "C", "C", "C", "C", "C", "Ta", "Ta", "Ta", "Ta", "Ta", "Ni", "Ni", "Ni", "Ni", "Ni", "Ni", "Ni", "Ni", "Ni", "Ni", "Ta", "Ta", "Ta", "Ta", "Ta", "Ni", "Ni", "Ni", "Ni", "Ni", "Ni", "Ni", "Ni", "Ni", "Ni", "Ta", "Ta", "Ta", "Ta", "Ta"], "cartesian_positions_angstrom": [[-1.858, 6.079, -13.09], [-0.645, 9.028, -13.083], [0.294, 2.083, -13.091], [-2.8, 2.954, -13.09], [1.265, 5.037, -13.057], [-3.766, 5.037, -11.777], [-0.93, 4.235, -11.766], [3.453, 5.837, -11.764], [2.514, 3.035, -11.698], [0.009, 7.038, -11.7], [0.462, 2.054, -10.569], [-2.971, 2.983, -10.568], [1.263, 5.037, -10.481], [-0.818, 9.008, -10.001], [-1.691, 6.098, -9.999], [-0.925, 3.737, -9.356], [3.454, 6.333, -9.355], [1.155, 8.824, -8.872], [-3.669, 6.277, -8.872], [1.126, 3.741, -8.849], [1.396, 6.328, -8.847], [-1.256, 7.562, -8.067], [-3.776, 5.034, -8.036], [1.262, 5.032, -8.012], [1.264, 7.568, -8.013], [1.261, 2.502, -8.014], [-1.275, 5.141, -8.005], [3.794, 4.924, -8.004], [-1.258, 2.519, -7.948], [-0.018, 7.55, -7.147], [-2.495, 7.566, -7.147], [-0.022, 5.075, -7.136], [2.543, 5.005, -7.132], [5.03, 5.037, -7.123], [-2.51, 5.036, -7.123], [-0.008, 2.499, -7.105], [-2.505, 2.542, -7.104], [-0.004, 6.305, -6.228], [2.513, 6.291, -6.23], [0.003, 3.787, -6.236], [-2.51, 6.301, -6.235], [-0.001, 8.81, -6.229], [-0.003, 1.252, -6.217], [2.515, 3.772, -6.226], [-2.505, 3.787, -6.214], [1.266, 1.258, -5.343], [-1.256, 6.299, -5.334], [-1.264, 8.815, -5.339], [1.258, 3.773, -5.336], [3.771, 6.291, -5.342], [1.253, 6.298, -5.336], [-1.247, 3.776, -5.336], [-3.774, 3.781, -5.341], [3.777, 5.039, -4.447], [-3.777, 5.038, -4.449], [1.262, 7.559, -4.449], [-1.258, 5.033, -4.45], [1.259, 5.037, -4.451], [-1.259, 7.559, -4.449], [-1.259, 2.514, -4.448], [1.257, 2.512, -4.449], [0.0, 0.0, -3.561], [0.0, 2.518, -3.561], [-2.518, 2.518, -3.561], [-2.518, 5.036, -3.561], [2.518, 2.518, -3.561], [2.518, 5.036, -3.561], [0.0, 5.036, -3.561], [0.0, 7.553, -3.561], [0.0, 1.259, -2.67], [0.0, 3.777, -2.67], [-2.518, 3.777, -2.67], [-2.518, 6.294, -2.67], [2.518, 3.777, -2.67], [2.518, 6.294, -2.67], [0.0, 6.294, -2.67], [0.0, 8.812, -2.67], [-3.777, 3.777, -1.78], [1.259, 1.259, -1.78], [-1.259, 1.259, -1.78], [-1.259, 3.777, -1.78], [-1.259, 6.294, -1.78], [3.777, 3.777, -1.78], [1.259, 3.777, -1.78], [1.259, 6.294, -1.78], [-3.777, 5.036, -0.89], [1.259, 2.518, -0.89], [-1.259, 2.518, -0.89], [-1.259, 5.036, -0.89], [-1.259, 7.553, -0.89], [3.777, 5.036, -0.89], [1.259, 5.036, -0.89], [1.259, 7.553, -0.89], [-2.518, 2.518, 0.0], [-2.518, 5.036, 0.0], [0.0, 0.0, 0.0], [0.0, 2.518, 0.0], [0.0, 5.036, 0.0], [0.0, 7.553, 0.0], [2.518, 2.518, 0.0], [2.518, 5.036, 0.0], [-2.518, 3.777, 0.89], [-2.518, 6.294, 0.89], [0.0, 1.259, 0.89], [0.0, 3.777, 0.89], [0.0, 6.294, 0.89], [0.0, 8.812, 0.89], [2.518, 3.777, 0.89], [2.518, 6.294, 0.89], [-1.259, 1.259, 1.78], [-1.259, 3.777, 1.78], [-3.777, 3.777, 1.78], [1.259, 1.259, 1.78], [1.259, 3.777, 1.78], [1.259, 6.294, 1.78], [-1.259, 6.294, 1.78], [3.777, 3.777, 1.78], [-1.259, 2.518, 2.67], [-1.259, 5.036, 2.67], [-3.777, 5.036, 2.67], [1.259, 2.518, 2.67], [1.259, 5.036, 2.67], [1.259, 7.553, 2.67], [-1.259, 7.553, 2.67], [3.777, 5.036, 2.67], [0.0, 0.0, 3.561], [0.0, 2.518, 3.561], [-2.518, 2.518, 3.561], [-2.518, 5.036, 3.561], [2.518, 2.518, 3.561], [2.518, 5.036, 3.561], [0.0, 5.036, 3.561], [0.0, 7.553, 3.561], [0.007, 3.775, 4.447], [-2.523, 3.776, 4.446], [2.503, 3.78, 4.45], [0.009, 1.26, 4.447], [0.012, 8.812, 4.447], [0.013, 6.293, 4.451], [2.503, 6.293, 4.448], [-2.525, 6.294, 4.451], [-1.256, 3.775, 5.294], [3.772, 3.78, 5.287], [-1.261, 1.263, 5.287], [-1.257, 6.3, 5.291], [1.256, 6.295, 5.395], [1.253, 3.782, 5.39], [-3.775, 6.298, 5.391], [-3.772, 3.774, 5.383], [-1.268, 5.035, 6.138], [3.777, 5.038, 6.138], [-1.254, 2.519, 6.144], [-1.254, 7.565, 6.139], [1.254, 7.551, 6.314], [-3.775, 5.039, 6.306], [1.266, 2.527, 6.321], [1.256, 5.031, 6.324], [4.946, 5.032, 7.1], [-2.427, 2.528, 7.106], [-2.429, 5.035, 7.14], [2.604, 5.029, 7.136], [-0.078, 2.526, 7.138], [-0.103, 5.034, 7.135], [-2.415, 7.555, 7.14], [-0.1, 7.563, 7.148], [-2.07, 6.285, 7.944], [-0.45, 6.302, 7.94], [-0.4, 1.236, 7.966], [-2.166, 3.759, 7.978], [-0.442, 3.789, 7.972], [-0.359, 8.843, 7.972], [2.92, 6.318, 7.966], [2.957, 3.765, 7.975], [0.295, 1.052, 9.322], [2.212, 6.501, 9.321], [-3.781, 3.775, 9.774], [-2.846, 6.862, 9.888], [0.316, 5.729, 9.894], [-0.88, 2.889, 9.908], [3.389, 4.663, 9.913], [-1.887, 4.911, 11.142], [-0.65, 7.672, 11.145], [1.254, 3.778, 11.198], [2.308, 6.766, 11.326], [0.201, 0.784, 11.324], [1.248, 8.812, 12.455], [3.283, 4.67, 12.492], [-0.775, 2.883, 12.488], [-2.759, 6.842, 12.527], [0.232, 5.746, 12.525], [2.268, 6.783, 13.807], [1.253, 3.772, 13.824], [0.235, 0.768, 13.81], [-0.732, 7.788, 13.808], [-1.794, 4.796, 13.799], [3.269, 4.777, 15.094], [-2.761, 6.795, 15.105], [1.26, 8.823, 15.079], [0.24, 5.78, 15.1], [-0.78, 2.769, 15.087], [2.241, 6.805, 16.398], [1.238, 3.754, 16.414], [0.246, 0.761, 16.414], [-0.74, 7.821, 16.408], [-1.76, 4.773, 16.401], [1.27, 8.841, 17.696], [0.245, 5.786, 17.695], [-0.779, 2.736, 17.698], [3.243, 4.792, 17.699], [-2.748, 6.784, 17.702]]}, "structure_relaxed_in_r2scan": {"lattice_angstrom": [[5.035, 5.035, 0.0], [-5.035, 5.035, 0.0], [4.032, 0.756, 32.004]], "species": ["Ni", "Ni", "Ni", "Ni", "Ni", "Ni", "Ni", "Ni", "Ni", "Ni", "Ta", "Ta", "Ta", "Ta", "Ta", "Ni", "Ni", "C", "C", "C", "C", "C", "C", "C", "C", "C", "C", "C", "C", "C", "C", "C", "C", "C", "C", "C", "C", "C", "C", "C", "C", "C", "C", "C", "C", "C", "C", "C", "C", "C", "C", "C", "C", "C", "C", "C", "C", "C", "C", "C", "C", "C", "C", "C", "C", "C", "C", "C", "C", "C", "C", "C", "C", "C", "C", "C", "C", "C", "C", "C", "C", "C", "C", "C", "C", "C", "C", "C", "C", "C", "C", "C", "C", "C", "C", "C", "C", "C", "C", "C", "C", "C", "C", "C", "C", "C", "C", "C", "C", "C", "C", "C", "C", "C", "C", "C", "C", "C", "C", "C", "C", "C", "C", "C", "C", "C", "C", "C", "C", "C", "C", "C", "C", "C", "C", "C", "C", "C", "C", "C", "C", "C", "C", "C", "C", "C", "C", "C", "C", "C", "C", "C", "C", "C", "C", "C", "C", "C", "C", "C", "C", "C", "C", "C", "C", "C", "C", "C", "C", "C", "C", "C", "C", "C", "C", "Ta", "Ta", "Ta", "Ta", "Ta", "Ni", "Ni", "Ni", "Ni", "Ni", "Ni", "Ni", "Ni", "Ni", "Ni", "Ta", "Ta", "Ta", "Ta", "Ta", "Ni", "Ni", "Ni", "Ni", "Ni", "Ni", "Ni", "Ni", "Ni", "Ni", "Ta", "Ta", "Ta", "Ta", "Ta"], "cartesian_positions_angstrom": [[-1.886, 6.068, -13.044], [-0.641, 9.037, -13.052], [0.24, 2.072, -13.08], [-2.761, 2.966, -13.079], [1.258, 5.034, -13.034], [-3.781, 5.032, -11.765], [-0.944, 4.227, -11.736], [3.461, 5.841, -11.736], [2.528, 3.08, -11.696], [-0.012, 6.997, -11.696], [0.468, 2.061, -10.596], [-2.986, 2.97, -10.596], [1.256, 5.034, -10.483], [-0.848, 8.995, -9.951], [-1.668, 6.11, -9.949], [-0.96, 3.731, -9.36], [3.477, 6.337, -9.36], [1.152, 8.817, -8.886], [-3.67, 6.284, -8.885], [1.156, 3.744, -8.863], [1.359, 6.325, -8.865], [-1.26, 7.552, -8.049], [-3.777, 5.032, -8.041], [1.256, 5.036, -8.009], [1.254, 7.561, -8.023], [1.261, 2.506, -8.024], [-1.262, 5.102, -7.984], [3.782, 4.966, -7.984], [-1.258, 2.516, -7.939], [-0.019, 7.546, -7.152], [-2.502, 7.56, -7.152], [-0.017, 5.058, -7.127], [2.534, 5.016, -7.132], [5.024, 5.039, -7.126], [-2.505, 5.026, -7.128], [-0.005, 2.504, -7.108], [-2.514, 2.529, -7.112], [-0.001, 6.304, -6.228], [2.52, 6.29, -6.228], [-0.0, 3.781, -6.228], [-2.523, 6.298, -6.239], [0.002, 8.804, -6.235], [0.002, 1.252, -6.22], [2.515, 3.77, -6.232], [-2.515, 3.778, -6.22], [1.259, 1.259, -5.334], [-1.263, 6.3, -5.346], [-1.262, 8.808, -5.346], [1.256, 3.779, -5.338], [3.779, 6.297, -5.336], [1.261, 6.292, -5.342], [-1.258, 3.775, -5.336], [-3.774, 3.772, -5.338], [3.776, 5.034, -4.453], [-3.777, 5.032, -4.45], [1.258, 7.548, -4.449], [-1.258, 5.038, -4.453], [1.259, 5.037, -4.447], [-1.259, 7.554, -4.449], [-1.259, 2.518, -4.443], [1.259, 2.521, -4.448], [0.0, 0.0, -3.561], [0.0, 2.518, -3.561], [-2.518, 2.518, -3.561], [-2.518, 5.036, -3.561], [2.518, 2.518, -3.561], [2.518, 5.036, -3.561], [0.0, 5.036, -3.561], [0.0, 7.553, -3.561], [0.0, 1.259, -2.67], [0.0, 3.777, -2.67], [-2.518, 3.777, -2.67], [-2.518, 6.294, -2.67], [2.518, 3.777, -2.67], [2.518, 6.294, -2.67], [0.0, 6.294, -2.67], [0.0, 8.812, -2.67], [-3.777, 3.777, -1.78], [1.259, 1.259, -1.78], [-1.259, 1.259, -1.78], [-1.259, 3.777, -1.78], [-1.259, 6.294, -1.78], [3.777, 3.777, -1.78], [1.259, 3.777, -1.78], [1.259, 6.294, -1.78], [-3.777, 5.036, -0.89], [1.259, 2.518, -0.89], [-1.259, 2.518, -0.89], [-1.259, 5.036, -0.89], [-1.259, 7.553, -0.89], [3.777, 5.036, -0.89], [1.259, 5.036, -0.89], [1.259, 7.553, -0.89], [-2.518, 2.518, 0.0], [-2.518, 5.036, 0.0], [0.0, 0.0, 0.0], [0.0, 2.518, 0.0], [0.0, 5.036, 0.0], [0.0, 7.553, 0.0], [2.518, 2.518, 0.0], [2.518, 5.036, 0.0], [-2.518, 3.777, 0.89], [-2.518, 6.294, 0.89], [0.0, 1.259, 0.89], [0.0, 3.777, 0.89], [0.0, 6.294, 0.89], [0.0, 8.812, 0.89], [2.518, 3.777, 0.89], [2.518, 6.294, 0.89], [-1.259, 1.259, 1.78], [-1.259, 3.777, 1.78], [-3.777, 3.777, 1.78], [1.259, 1.259, 1.78], [1.259, 3.777, 1.78], [1.259, 6.294, 1.78], [-1.259, 6.294, 1.78], [3.777, 3.777, 1.78], [-1.259, 2.518, 2.67], [-1.259, 5.036, 2.67], [-3.777, 5.036, 2.67], [1.259, 2.518, 2.67], [1.259, 5.036, 2.67], [1.259, 7.553, 2.67], [-1.259, 7.553, 2.67], [3.777, 5.036, 2.67], [0.0, 0.0, 3.561], [0.0, 2.518, 3.561], [-2.518, 2.518, 3.561], [-2.518, 5.036, 3.561], [2.518, 2.518, 3.561], [2.518, 5.036, 3.561], [0.0, 5.036, 3.561], [0.0, 7.553, 3.561], [0.009, 3.775, 4.45], [-2.53, 3.775, 4.453], [2.512, 3.778, 4.453], [0.01, 1.259, 4.456], [0.006, 8.813, 4.448], [0.009, 6.293, 4.452], [2.506, 6.294, 4.45], [-2.526, 6.296, 4.448], [-1.258, 3.776, 5.294], [3.777, 3.78, 5.299], [-1.262, 1.261, 5.297], [-1.26, 6.298, 5.294], [1.256, 6.297, 5.394], [1.258, 3.776, 5.393], [-3.768, 6.29, 5.393], [-3.783, 3.784, 5.388], [-1.269, 5.03, 6.143], [3.768, 5.042, 6.151], [-1.251, 2.516, 6.152], [-1.248, 7.564, 6.147], [1.257, 7.559, 6.311], [-3.771, 5.036, 6.316], [1.273, 2.518, 6.318], [1.247, 5.033, 6.319], [4.951, 5.032, 7.104], [-2.431, 2.523, 7.11], [-2.434, 5.034, 7.152], [2.588, 5.027, 7.14], [-0.068, 2.521, 7.142], [-0.104, 5.04, 7.13], [-2.413, 7.553, 7.133], [-0.081, 7.552, 7.154], [-2.066, 6.291, 7.944], [-0.445, 6.298, 7.949], [-0.347, 1.229, 7.963], [-2.138, 3.752, 7.981], [-0.435, 3.792, 7.971], [-0.377, 8.841, 7.976], [2.864, 6.319, 7.962], [2.956, 3.762, 7.973], [0.332, 1.063, 9.323], [2.189, 6.485, 9.324], [-3.776, 3.779, 9.754], [-2.824, 6.837, 9.903], [0.31, 5.748, 9.903], [-0.828, 2.869, 9.867], [3.348, 4.681, 9.869], [-1.843, 4.867, 11.155], [-0.668, 7.722, 11.156], [1.26, 3.774, 11.199], [2.298, 6.878, 11.298], [0.217, 0.68, 11.3], [1.262, 8.816, 12.444], [3.252, 4.728, 12.478], [-0.734, 2.826, 12.476], [-2.759, 6.811, 12.52], [0.246, 5.775, 12.518], [2.269, 6.793, 13.803], [1.26, 3.774, 13.821], [0.249, 0.765, 13.807], [-0.739, 7.806, 13.781], [-1.773, 4.786, 13.779], [3.276, 4.794, 15.082], [-2.747, 6.787, 15.09], [1.26, 8.821, 15.07], [0.241, 5.793, 15.083], [-0.764, 2.766, 15.079], [2.259, 6.819, 16.382], [1.242, 3.753, 16.378], [0.254, 0.761, 16.388], [-0.736, 7.833, 16.37], [-1.754, 4.761, 16.375], [1.275, 8.837, 17.69], [0.251, 5.792, 17.666], [-0.77, 2.746, 17.696], [3.255, 4.805, 17.682], [-2.747, 6.778, 17.683]]}}], "notes_on_the_results": {"notes": ["the search could add or remove atoms at the chemical potentials given, as if from a reservoir, and the interface energy includes what that gained; had the two crystals been their only source, with pure elements left over, the same cells would give 4.17 J/m², or less if those elements reacted in turn"]}, "run_times": ["structure search with the learned potential PET-MAD (210 atoms): 1,377 s on 16 vCPUs (AMD EPYC).", "r²SCAN relaxation in our DFT code (210 atoms): 710 s on 16 vCPUs (Intel Xeon).", "r²SCAN single point in our DFT code (210 atoms): 1,517 s on 16 vCPUs (Intel Xeon)."]}